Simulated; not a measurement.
{"formula": "BaYCuFeO5", "space_group": "P4mm", "property": "altermagnetism and spin splitting", "method": {"name": "r²SCAN+U (U = 2.5 eV on Fe)", "program": "dft", "known_error": "Its classing of a given order agreed with a second analysis for all 137 antiferromagnets in our tests, so it is as sure as the calculated order and structure."}, "notes": ["In the calculated order, spins are opposed in all of the Cu–Fe pairs at 3.53 Å and in all of the Cu–Cu pairs at 3.86 Å. The real crystal's pattern can be another.", "The remaining notes are on the crystal's structure and ground state.", "r²SCAN+U can choose the wrong magnetic order, or give one to a crystal that really has none."], "caution": "The crystal's structure or ground state is in some doubt; see the notes after the results.", "structure": {"cell": {"a": 3.859, "c": 7.781}, "sites": [["Ba", "1a", 0, 0, 0], ["Y", "1a", 0, 0, 0.4673], ["Cu", "1b", 0.5, 0.5, 0.2576], ["Fe", "1b", 0.5, 0.5, 0.711], ["O", "1b", 0.5, 0.5, 0.9489], ["O", "2c", 0.5, 0, 0.2803], ["O", "2c", 0.5, 0, 0.6439]], "relaxed_in": "r²SCAN+U (U = 2.5 eV on Fe)", "starting_structure": "a calculated one from the Materials Project"}, "values": {"is_altermagnet": false, "largest_spin_moment_within_a_sphere_μB": 3.71}, "ground_state": {"method": "r²SCAN+U", "program": "dft", "energy_above_hull_meV_per_atom": 0, "magnetic_order": "antiferromagnetic"}, "notes_on_the_results": {"notes": ["It isn't an altermagnet, since a translation takes one spin's atoms to the other's, which makes the two spins' bands the same at every k-point. None of the orders that were searched is one.", "The remaining notes are on the crystal's structure and ground state.", "The crystal has moments on Cu, which has no U, and in our tests on such compounds the gap in r²SCAN+U was typically a third of HSE06's."]}}